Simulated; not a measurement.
{"formula": "BaY2NiO5", "space_group": "Immm", "property": "electric field gradients and quadrupole couplings", "method": {"name": "r²SCAN+U (U = 2.4 eV on Ni)", "program": "our DFT code", "known_error": "In our tests on 74 crystals, none a known magnet or with a U, 83 quadrupole couplings lay typically 10% from the measured ones, but small ones can be far off, and in four salts with nearly degenerate d orbitals Fe's Mössbauer splittings were mostly 1.6 to 3 times too large."}, "notes": ["The gradients are for atoms at rest. Vzz is the tensor's principal value of largest size. A coupling is the size of eQVzz/h, for the isotope's tabulated quadrupole moment Q (Stone, IAEA, INDC(NDS)-0833, 2021). A site's number counts its element's sites in the structure's order.", "The gradient at Ni is less sure than the known error says. In our repeats of gradients over 0.3 × 10²¹ V/m² that passed our other checks, our DFT code's and VASP's sizes differed by over a quarter at 17 of 48 sites of Ni and 12 of 44 of Ir, against 4% of all others.", "The gradients are those of the magnetic state, whose order, uneven filling of the orbitals or slight distortion can give a site a gradient or an asymmetry that the structure's symmetry forbids. Where it makes a site's atoms differ, the largest is given. An NQR line leaves out the hyperfine field of that order, which would split it.", "The remaining notes are on the crystal's structure and ground state.", "A real form can lie above another if it is made at high pressure or temperature. DFT can also misrank two forms, as r²SCAN puts rutile above anatase, and hcp Co above bcc.", "In our tests on oxides of divalent Mn or Ni, the gap in r²SCAN with a U was mostly too narrow, by up to 1.8 eV.", "r²SCAN+U can choose the wrong magnetic order, or give one to a crystal that really has none."], "caution": "Some of these results are doubtful; see the notes after them.", "structure": {"cell": {"a": 3.772, "b": 5.761, "c": 11.347}, "sites": [["Ba", "2a", 0, 0, 0], ["Y", "4j", 0.5, 0, 0.297], ["Ni", "2c", 0.5, 0.5, 0], ["O", "2d", 0.5, 0, 0.5], ["O", "8l", 0, 0.2404, 0.3507]], "relaxed_in": "r²SCAN+U (U = 2.4 eV on Ni)", "starting_structure": "a measured one from the Crystallography Open Database"}, "values": {"sites": {"Ba": {"Vzz_1e21_V_per_m2": -10.8, "asymmetry": 0.81, "isotope": "137Ba", "quadrupole_coupling_size_MHz": 61.9, "highest_NQR_line_MHz": 34.2}, "Y": {"Vzz_1e21_V_per_m2": -6.72, "asymmetry": 0.53}, "Ni": {"Vzz_1e21_V_per_m2": -13.1, "asymmetry": 0.04, "isotope": "61Ni", "quadrupole_coupling_size_MHz": 51.2, "highest_NQR_line_MHz": 25.6}, "O1": {"Vzz_1e21_V_per_m2": 5.76, "asymmetry": 0.04, "Vzz_axis": "along a (towards a neighbouring Ni)", "isotope": "17O", "quadrupole_coupling_size_MHz": 3.56, "highest_NQR_line_MHz": 1.07}, "O2": {"Vzz_1e21_V_per_m2": -1.51, "asymmetry": 0.65, "Vzz_axis": "at 66° to its shortest bond (to Ni)", "isotope": "17O", "quadrupole_coupling_size_MHz": 0.936, "highest_NQR_line_MHz": 0.263}}}, "ground_state": {"method": "r²SCAN+U", "program": "our DFT code", "energy_above_hull_meV_per_atom": 9, "magnetic_order": "antiferromagnetic"}, "notes_on_the_results": {"notes": ["By Löwdin's projections, O1's p orbital along the axis of Vzz holds 1.66 electrons, and the two across it 1.74 each on average; O2's p orbital along the axis of Vzz holds 1.70 electrons, and the two across it 1.67 each on average. These counts move charge from anions to cations, so they compare only between sites with like neighbours, and to about 0.03 electron. So small an imbalance says little about the gradient.", "Where the asymmetry is near 1, Vzz's sign and axis say little.", "The remaining notes are on the crystal's structure and ground state.", "The crystal lies 9 meV per atom above another structure of this formula, one built by analogy with a form of BaY₂CoO₅, in space group Pnma."]}, "run_times": {"this_property": ["Our DFT code, r²SCAN+U single point with electric field gradients (18 atoms, 200 k-points, spin-polarised): 20 s on 16 vCPUs (AMD EPYC).", "Our DFT code, r²SCAN+U single point (18 atoms, 200 k-points, spin-polarised): 23 s on 16 vCPUs (AMD EPYC).", "Together these used 11 vCPU-minutes."]}}